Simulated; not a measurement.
{"formula": "Ba2UPuO6", "space_group": "I4/m", "property": "relaxed structure and formation energy", "method": {"name": "r²SCAN+U (U = 1 eV on uranium)", "program": "dft", "known_error": "On oxides and halides of Ce and uranium in our tests, it missed measured formation enthalpies by 0.04 eV per atom on average."}, "notes": ["A learned potential took the relaxation's first steps, and DFT finished it. No distortion of lower symmetry was looked for, except any that an order of spins or orbitals brings, so the crystal may be unstable against one.", "The values with spin–orbit coupling rest on a further run, with no atom moved and the spins started along c. All the others leave it out.", "The hull is built from a list of measured and predicted phases of these elements, in the same method. Most of those were relaxed by a learned potential and then loosely by DFT, which in a few left the potential's cell as it was.", "The energies of the metals with a U, and of O₂, F₂ and Cl₂, each have a shift that is fitted to measured formation enthalpies.", "The density takes Pu's mass number as 244.", "A label such as O1 counts that element's sites, in the structure's order.", "A partly filled 5f shell has several states in r²SCAN, and a calculation can end in one that is up to 0.1 eV per atom above the lowest, with another gap and another ranking of the magnetic orders.", "The moments on uranium and plutonium are the spins alone, without the orbital moment, which opposes the spin and is usually as large or larger. The real moments on uranium and plutonium, and their order, may be quite different, or they may vanish. With five 5f electrons plutonium's real moment is about 1 μB at most, and with six it is zero, so a larger spin here doesn't mean a larger real moment.", "Uranium and plutonium have no stable isotopes, so this crystal is radioactive.", "Its two gaps alone don't show whether spin–orbit coupling has inverted the bands.", "The formation energy isn't corrected for spin–orbit coupling.", "With spin–orbit coupling a gap in r²SCAN+U is usually too narrow, unless the bands are inverted, so it needn't be nearer the real one than the gap without.", "r²SCAN+U can choose the wrong magnetic order, or give one to a crystal that really has none."], "caution": "Some of these results are doubtful; see the notes after them.", "values": {"formation_energy_eV_per_atom": -3.467, "energy_above_hull_meV_per_atom": 0, "band_gap_eV": 0.74, "gap_is_direct": true, "least_direct_gap_eV": 0.74, "density_g_per_cm3": 8.27, "volume_Å3_per_atom": 17.12, "magnetic_order": "ferromagnetic", "kind_of_order_is_decided_in_this_method": false, "net_moment_μB_per_formula_unit": 6.0, "band_gap_with_spin_orbit_eV": 0.43, "dimensions_of_bonding": 3, "is_polar": false, "nearest_neighbours_Å": {"U–O": 2.16, "Pu–O": 2.3, "Ba–O": 2.79}, "neighbours": {"Ba": "12 O (4 at 2.79, 4 at 3.10 and 4 at 3.52 Å) [distorted BaO₁₂ cuboctahedron]", "U": "6 O (4 at 2.16 and 2 at 2.17 Å) [UO₆ octahedron]", "Pu": "6 O (2 at 2.30 and 4 at 2.34 Å) [PuO₆ octahedron]", "O1": "1 U at 2.17 Å, 1 Pu at 2.30 Å and 4 Ba at 3.10 Å", "O2": "1 U at 2.16 Å, 1 Pu at 2.34 Å and 4 Ba (2 at 2.79 and 2 at 3.52 Å)"}, "shortest_distances_of_other_pairs_Å": {"Ba–U": 3.82, "Ba–Pu": 3.82}, "lowest_mixture_of_other_formulas": [{"formula": "BaPuO3", "space_group": "Pnma", "share_of_atoms": 0.5, "formation_energy_eV_per_atom": -3.429, "structure_is_from": "the Materials Project"}, {"formula": "BaUO3", "space_group": "Pnma", "share_of_atoms": 0.5, "formation_energy_eV_per_atom": -3.439, "structure_is_from": "the Materials Project"}], "energy_above_that_mixture_meV_per_atom": -33}, "structure": {"cell": {"a": 6.189, "c": 8.942}, "sites": [["Ba", "4d", 0, 0.5, 0.25], ["U", "2a", 0, 0, 0], ["Pu", "2b", 0, 0, 0.5], ["O", "4e", 0, 0, 0.2422], ["O", "8h", 0.1795, 0.3002, 0]], "relaxed_in": "r²SCAN+U (U = 1 eV on uranium)", "before_relaxation": {"source": "a calculated one from the Alexandria database", "space_group": "I4/m", "cell": {"a": 6.211, "c": 8.957}, "sites": [["Ba", "4d", 0, 0.5, 0.25], ["U", "2a", 0, 0, 0], ["Pu", "2b", 0, 0, 0.5], ["O", "4e", 0, 0, 0.2442], ["O", "8h", 0.1893, 0.2974, 0]]}}, "notes_on_the_results": {"notes": ["One compound that might be among its lowest competing phases, Ba₁₇U₁₁O₄₂ (from the Materials Project, space group P-1, with 70 atoms in its primitive cell), went uncalculated, so the energy above the hull may be too low.", "Opposed spins lay about as low or lower in the rougher runs, and that order may not have been relaxed in the structure by which parallel spins then gained, so the kind of order isn't decided.", "Through its 12 O, Ba shares faces with 6 Ba, 4 U and 4 Pu, and corners with 12 Ba. Through its 6 O, U shares faces with 8 Ba, and corners with 6 Pu. Through its 6 O, Pu shares faces with 8 Ba, and corners with 6 U.", "The formation energy is relative to bcc Ba, uranium's fitted energy, distorted δ-Pu (not its usual form, antiferromagnetic in r²SCAN, unlike the real metal) and O₂'s fitted energy.", "Learned potentials relaxed some other structures of this formula and put them higher, and DFT didn't calculate them, so one may still be lower. The nearest is in space group Fm-3m, and is estimated to lie about 40 meV per atom higher.", "The relaxed crystal is itself among the listed phases, one from Alexandria.", "A distortion to a lower symmetry strains the crystal by up to 0.2% and shifts atoms by up to 0.01 Å, which is averaged out in the structure that is given. Before that averaging, Pu has 6 O (2 at 2.30, 2 at 2.32 and 2 at 2.35 Å).", "Occupations of the f shells' natural orbitals, out of 1 for each spin, with U = 1 eV on uranium: U, majority 1.00, 0.27, 0.23, 0.22, 0.09 × 3 and minority 0.17 × 3, 0.07 × 3, 0.00. These 5f orbitals are found without spin–orbit coupling, which would mix them, so the real states are combinations of them.", "The electrons with a U may settle in several states, and this is the lowest that a search found in this cell.", "The band gap is direct, at Γ. Both edges of the gap belong to the majority spin. r²SCAN puts the filled 5f levels of plutonium too high and the empty ones too low, so the real gap may be much wider than r²SCAN's, as it was by 1.5 to 2 eV in our tests of three dioxides."]}, "run_times": {"relaxation_and_ground_state": ["The learned potential PET-OMat, first guess at the structure, which DFT may not use (10 atoms): 10 s on 4 vCPUs (AMD EPYC).", "r²SCAN+U single point, 22 runs (spin-polarised): from 21 s (10 atoms, 3×3×3 k-mesh, light settings) to 2.5 min (20 atoms, 32 k-points, light settings) on 4 vCPUs, summing to 24 min.", "r²SCAN+U single point, 11 runs (spin-polarised): from 29 s (10 atoms, 6×6×6 k-mesh) to 2.4 min (20 atoms, 108 k-points) on 16 vCPUs, summing to 14 min.", "r²SCAN+U search for the lowest filling of the orbitals, 2 runs (10 atoms, 16 k-points, spin-polarised, light settings): 36 to 76 s each on 4 vCPUs.", "r²SCAN+U relaxation, 7 runs (spin-polarised): from 44 s (10 atoms, 5×5×5 k-mesh, 5 steps) to 6.8 min (20 atoms, 60 k-points, 8 steps) on 16 vCPUs, summing to 20 min.", "r²SCAN+U single point with band energies, 2 runs (10 atoms, 6×6×6 k-mesh, spin-polarised): 37 s (bands at 239 k-points) and 77 s (bands at 35 k-points) on 16 vCPUs.", "r²SCAN+U single point with band energies (10 atoms, 4×4×4 k-mesh, bands at 14 k-points, spin-polarised): 80 s on 4 vCPUs (Intel Xeon).", "r²SCAN+U+SOC single point with band energies, 2 runs (10 atoms, 4×4×4 k-mesh): 2.1 min (bands at 14 k-points) and 5.1 min (with a search for the band edges over many further k-points) on 16 vCPUs (Intel Xeon).", "Together these used 13 vCPU-hours."]}}